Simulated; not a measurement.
{"formula": "Rh3Si2", "space_group": "P-3m1", "property": "plasma frequency and Fermi velocity", "method": {"name": "r²SCAN", "program": "The DFT code and BoltzTraP2 26.3.1", "known_error": "In our tests on 28 metals, its plasma frequencies missed the measured ones by 13% in the median and were mostly too high, most of all in the magnets Fe and FeSn, at 1.7 and 2.6 times the measured."}, "notes": ["BoltzTraP2 interpolated the bands from 375 irreducible k-points. The sums over the Fermi surface are at 300 K, without spin–orbit coupling. The plasma frequency is Drude's, unscreened. All electrons are taken to have one mean free path λ, which isn't calculated. Correlations that make electrons heavier are left out."], "structure": {"cell": {"a": 3.97, "c": 5.048}, "sites": [["Rh", "1a", 0, 0, 0], ["Rh", "2d", "1/3", "2/3", 0.3261], ["Si", "2d", "1/3", "2/3", 0.8015]], "relaxed_in": "r²SCAN", "starting_structure": "a calculated one from the Materials Project"}, "values": {"plasma_frequency_eV": 5.42, "rms_fermi_velocity_1e5_m_per_s": 8.25, "resistivity_times_mean_free_path_1e-16_ohm_m2": 14.4, "lowest_plasma_frequency_eV": 4.71, "highest_plasma_frequency_eV": 5.75, "resistivity_times_mean_free_path_along_best_axis_1e-16_ohm_m2": 13.0, "resistivity_times_mean_free_path_along_worst_axis_1e-16_ohm_m2": 18.4}, "ground_state": {"method": "r²SCAN", "program": "dft", "energy_above_hull_meV_per_atom": 0, "magnetic_order": "none"}, "notes_on_the_results": {"notes": ["The plasma frequency is 5.75 eV in the ab plane and 4.71 along c, with a root mean square of 5.42. On their own k-mesh, these sums have 0.23 states per eV and atom at the Fermi level.", "The resistivity times λ is 13.0 × 10⁻¹⁶ Ω m² in the ab plane and 18.4 along c, with a harmonic mean of 14.4."]}, "run_times": {"this_property": ["r²SCAN single point with band energies, 3 runs (5 atoms, 800 k-points): from 11 s (bands at 131 k-points) to 14 s (bands at 320 k-points) on 4 vCPUs (AMD EPYC), summing to 37 s.", "BoltzTraP2, band interpolation and Boltzmann transport, 2 runs (5 atoms, 4 bands): 8 s (131 irreducible k-points) and 9 s (375 irreducible k-points) on 4 vCPUs (Intel Xeon).", "Together these used 3.6 vCPU-minutes."]}}